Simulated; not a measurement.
{"property": "adsorption energy", "adsorbate": "ZrCp(NMe2)3", "adsorbate_name": "(cyclopentadienyl)tris(dimethylamido)zirconium", "adsorbate_formula": "C11H23N3Zr", "surface": "bare Ir(111)", "series": ["Adsorption of compounds of Zr on bare Ir(111), changing the ligands", "Adsorption of ZrCp(NMe2)3 on the close-packed faces of bare metals, changing the metal"], "definition": "The energy of the slab with one adsorbate, less those of the relaxed clean slab and the free adsorbate, so that a negative one means binding. It has no zero-point, thermal or spin–orbit term.", "method": "Plane-wave PAW DFT, with a dipole correction and Gaussian smearing of 0.2 eV, extrapolated to none. r²SCAN+rVV10 relaxed the slabs at a cutoff of 570 eV with a shifted 2×2 mesh, and their energies are single points with a shifted 3×3 mesh. rev-vdW-DF2 and vdW-DF2 each relaxed the lowest structure and its references again, with no search of its own (so a looser form may be lower in it) and with the slab scaled to its own lattice, at 510 eV (570 for vdW-DF2). The free adsorbate is in a box, at Γ with 0.01 eV of smearing, relaxed from a conformer that the learned potential OrbMol chose. The DFT code's cutoffs are the middle of a smooth edge, and its single points have its search for lower electronic states. The slab's runs have no spin.", "slab": "The slab was cut from the bulk crystal, with 4 atomic layers. The lowest 2 are held at the bulk's places. Its cell has 64 Ir, and one adsorbate on one side, which is 0.98 per nm².", "search": "The learned potential PET-MAD with D3 and another learned potential proposed poses from 240 starts and 48 further moves. DFT took a few steps in 12 trials, and went on to relax 4. The search was for the whole molecule, and didn't look for its reactions, whose products may lie much lower. A further search with PET-MAD, from 80 more starts, let the molecule's ligands slip on its metal, and DFT's trials include its best whole poses. Starts were put in contact, so a barrier may lie between the gas and a structure here.", "known_errors": "Against 16 measured energies of NH₃ and small organic molecules on Cu, Ag, Au and Pt, r²SCAN+rVV10 failed our check. It missed them by 0.22 eV on average (31% of their mean), always binding too strongly, and changes between like cases by 0.22 eV (42%). The other methods' errors in the energies were 11% in rev-vdW-DF2, 34% in vdW-DF2 and 55% in RPBE (4 cases). None of those adsorbates had Zr. Against the RPA on its own structures, on Cu, Ru, Mo and TiN, r²SCAN+rVV10 bound molecules more strongly by 0.42 eV on average (44%, in 38 cases), and atoms and radicals by 0.45 eV (12%, in 17). rev-vdW-DF2 did so by 21% and 13%. In 70 random cases, two searches that were at least as thorough as this one differed by over 0.05 eV in five (by up to 1.2 eV, or about 50%), and in a sixth only one of them found a minimum with the molecule whole. So a lower structure is missed in a few per cent or more. In 25 cases, 1.3 to 2 times the area moved the energy by 0.02 eV on average (1%), and 0.19 at most. On ten metallic faces two more held layers moved CO's and O's energies by 0.06 eV on average (2%), and by 0.13 at most. ", "adsorption_energy_eV": {"r²SCAN+rVV10": -3.48, "rev-vdW-DF2": -2.78, "vdW-DF2": -1.34}, "lower_product_from_another_start": {"about": "So in r²SCAN+rVV10 the whole adsorbate is at best metastable. The barrier to this wasn't calculated and may be high, and other products may lie lower.", "binding": "It is split into C9H17N2Zr (bonded to the surface's Ir) and C2H6N (bonded to the surface's Ir). Within the adsorbate 1 Zr–N bond opened.", "energy_from_the_same_zero_eV": {"r²SCAN+rVV10": -3.62, "rev-vdW-DF2": -2.94}}, "log10_of_the_desorption_rate_per_s": {"about": "Only an estimate, which takes the binding energy for the barrier. Its prefactor of 1e16 per second is assumed, and could be off by two or three powers of ten. Each 0.1 eV of error in the energy is about another, and r²SCAN+rVV10 mostly binds too strongly, so the true rate is probably higher, and may lie outside the range. A reaction may come first.", "150 °C": {"r²SCAN+rVV10": -25, "range_over_the_functionals": [-25, 0]}, "300 °C": {"r²SCAN+rVV10": -15, "range_over_the_functionals": [-15, 4]}}, "in_r²SCAN+rVV10": {"geometry": {"about": "A bond here is a distance within 0.4 Å of the sum of two covalent radii, or 0.3 Å with H.", "binding": "3 of its N are each bonded to 1 Ir of the surface.", "bonds_to_the_surface": {"adsorbate N (which had bonds to 2 C and 1 Zr) to surface Ir": {"ang": [2.18, 2.18, 2.18], "bond_index_ICOBI": [0.4, 0.4, 0.4]}}, "height_of_its_lowest_N_over_the_outermost_Ir_ang": 2.33, "its_most_changed_bonds_free_and_adsorbed_ang": {"Zr–C": [[2.567, 2.713], [2.536, 2.674], [2.585, 2.676], [2.561, 2.652]], "Zr–N": [[2.061, 2.187], [2.061, 2.186], [2.073, 2.187]], "C–H": [[1.089, 1.112], [1.095, 1.11], [1.102, 1.089], [1.101, 1.089]]}, "largest_move_in_the_slab_but_for_H_ang": {"Ir": 0.27}, "shortest_distance_to_its_periodic_images_ang": 2.89}, "parts_of_the_energy_eV": {"straining_the_slab": 1.06, "straining_the_adsorbate": 1.67, "between_its_periodic_images_without_the_slab": -0.06, "joining_the_two_in_those_shapes": -6.15}, "rVV10's_term_within_the_whole_eV": -1.63, "bader_charges_e": {"net_on_the_adsorbate's_atoms": 0.34, "at_its_closest_bonds_before_and_after": {"adsorbate N (which had bonds to 2 C and 1 Zr)": [-1.24, -1.13], "surface Ir": [-0.07, 0.0]}}, "dipole_of_the_free_adsorbate_debye": 0.41, "work_function_clean_and_covered_eV": [5.63, 3.37], "d_band_centre_of_the_clean_site_from_the_fermi_level_eV": {"Ir": -2.32}, "other_relaxed_structures": [{"binding": "3 of its N are each bonded to 1 Ir of the surface.", "closest_bonds": ["adsorbate N (which had bonds to 2 C and 1 Zr) to surface Ir, 2.17 Å", "adsorbate N (which had bonds to 2 C and 1 Zr) to surface Ir, 2.18 Å"], "energy_from_the_same_zero_eV": -3.43}, {"binding": "Its Zr is bonded to 1 Ir of the surface; 3 of its N are each bonded to 1 Ir of the surface.", "closest_bonds": ["adsorbate Zr (which had bonds to 5 C and 3 N) to surface Ir, 2.60 Å", "adsorbate N (which had bonds to 2 C and 1 Zr) to surface Ir, 2.18 Å"], "energy_from_the_same_zero_eV": -2.95}], "structure": {"about": "In Å, from the slab's nearest atom, with z along the outward normal.", "cell_ang": [[10.844, 0.0, 0.0], [-5.422, 9.391, 0.0], [0.0, 0.0, 31.0]], "adsorbate": ["Zr -1.42 0.82 2.53", "C -1.74 1.92 4.93", "C -0.38 1.55 4.89", "C -0.32 0.14 4.92", "C -1.63 -0.36 4.92", "C -2.52 0.74 4.94", "H -2.13 2.92 5.00", "H 0.47 2.22 4.89", "H 0.58 -0.45 4.97", "H -1.90 -1.41 4.96", "H -3.59 0.70 5.02", "C 1.69 0.37 2.54", "N 0.44 -0.26 2.12", "C 0.51 -1.67 2.52", "H 1.69 1.44 2.32", "H 1.88 0.21 3.61", "H 2.55 -0.07 1.99", "H -0.42 -2.20 2.30", "H 0.75 -1.76 3.58", "H 1.32 -2.19 1.96", "C -2.63 3.75 2.51", "N -1.45 2.97 2.14", "C -0.29 3.74 2.59", "H -2.68 4.69 1.92", "H -3.56 3.21 2.32", "H -2.59 4.05 3.56", "H -0.23 4.70 2.05", "H -0.39 3.97 3.66", "H 0.65 3.21 2.40", "C -3.38 -1.63 2.60", "N -3.29 -0.23 2.14", "C -4.56 0.40 2.54", "H -4.18 -2.16 2.04", "H -3.64 -1.66 3.66", "H -2.45 -2.17 2.41", "H -5.39 -0.03 1.95", "H -4.78 0.19 3.59", "H -4.55 1.47 2.35"], "nearest_atoms_of_the_slab": ["Ir 0.00 0.00 0.00", "Ir -1.41 2.44 0.02", "Ir -2.82 0.00 0.03", "Ir -2.78 4.75 -0.28", "Ir -5.51 0.03 -0.28", "Ir 1.31 -2.34 -0.28", "Ir 2.68 0.03 -0.28", "Ir -4.14 -2.33 -0.27", "Ir -0.05 4.75 -0.28", "Ir -1.42 -2.35 -0.26", "Ir -4.16 2.40 -0.26", "Ir 1.33 2.40 -0.25", "Ir -1.41 7.08 -0.26", "Ir -5.50 4.73 -0.26", "Ir -6.84 2.40 -0.26", "Ir 2.66 4.73 -0.25"]}}, "as_the_other_functionals_relaxed_it": {"rev-vdW-DF2": {"lattice_longer_by_percent": 0.6, "bond_from_its_N_to_Ir_ang": 2.2}, "vdW-DF2": {"lattice_longer_by_percent": 4.0, "bond_from_its_N_to_Ir_ang": 2.28}}, "orbital_levels_from_the_vacuum_eV": {"about": "An empty level within 1.2 eV of the vacuum is left out.", "r²SCAN+rVV10": {"free_adsorbate": {"highest_filled": -4.51}}}, "runs_below": "They are those on the slab with its adsorbate, and any that ran out of memory. The references' had like inputs, and are left out with their warnings. The first steps were stopped after six on purpose, which the DFT code can call a failure.", "run_times": ["run in the DFT code that needed more memory: 65 s on 8 vCPUs (AMD EPYC).", "relaxations with a learned potential, and not DFT (102 atoms): 57 s on one shared H100.", "search for poses with the learned potential PET-MAD-S 1.6.0 and D3, 2 runs (102 atoms): 1,284 to 1,708 s each on 16 vCPUs (AMD EPYC).", "r²SCAN+rVV10 first steps from several poses in the DFT code, 3 runs (102 atoms): 1,968 to 2,117 s each on 8 vCPUs (Intel Xeon).", "r²SCAN+rVV10 relaxation, 4 runs (102 atoms): 760 to 2,398 s each on 8 vCPUs (AMD EPYC, Intel Xeon).", "r²SCAN+rVV10 single point, 4 runs (102 atoms): 264 to 941 s each on 16 vCPUs (AMD EPYC, Intel Xeon).", "rev-vdW-DF2 relaxation, 2 runs (102 atoms): 235 to 679 s each on 8 vCPUs (AMD EPYC).", "rev-vdW-DF2 single point, 2 runs (102 atoms): 76 to 79 s each on 16 vCPUs (AMD EPYC).", "vdW-DF2 relaxation, 2 runs (102 atoms): 1,470 to 2,075 s each on 8 vCPUs (Intel Xeon).", "vdW-DF2 single point, 2 runs (102 atoms): 297 to 303 s each on 16 vCPUs (Intel Xeon)."]}